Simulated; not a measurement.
{"material": "Ca₀.₅Pb₀.₅Zr₀.₂₅Ge₀.₇₅O₃/AgNbO₃ on Ca₀.₅Pb₀.₅Zr₀.₂₅Ge₀.₇₅O₃(001)", "family": "junctions of perovskite oxides", "design": {"substrate": "Ca0.5Pb0.5Zr0.25Ge0.75O3", "face": "001", "first": "Ca0.5Pb0.5Zr0.25Ge0.75O3", "second": "AgNbO3"}, "junction": "Ca₀.₅Pb₀.₅Zr₀.₂₅Ge₀.₇₅O₃/AgNbO₃ on Ca₀.₅Pb₀.₅Zr₀.₂₅Ge₀.₇₅O₃(001)", "structure": "perovskite", "substrate": "Ca₀.₅Pb₀.₅Zr₀.₂₅Ge₀.₇₅O₃", "face": "(001)", "method": {"program": "dft", "version": "0.2.0 for most permittivities and relaxations of superlattices", "settings": "PAW at 520 eV. Each layer is relaxed in r²SCAN as a strained bulk crystal. Its band edges are those of a dielectric-dependent hybrid, which is PBE0 with its share of exact exchange set once to the inverse of the layer's electronic permittivity in r²SCAN. r²SCAN adds the shifts from a finer k-mesh and from spin–orbit coupling. The potentials at the atoms of an r²SCAN superlattice line up the two layers, whose middles are held while the interfaces relax, and the barriers are the mean of its two interfaces'."}, "check_against_measurements": {"summary": "The barrier for holes was compared with five measured junctions (Schafranek et al., 2011; Treske et al., 2015; Baniecki et al., 2017; Kim et al., 2019; Hoffmann et al., 2026), which are too few for a verdict. Two of the five are photoemission values that their authors think 0.3 and 0.4 eV too small, and two more junctions were left out since laboratories disagree. Its mean error was 0.58 eV in a value, more than the measured values' mean size of 0.34 eV, and 0.43 eV in a change between two junctions, which beats predicting no change (0.73 eV) only through one of the five. Two barriers calculated as 1.1 eV were measured as 0.16 and 0.30 eV, and one calculated as −0.54 eV as 0.15 eV. HSE06, which hadn't been chosen beforehand, did better on the same five, with 0.37 eV in a value and 0.16 eV in a change. The barrier for electrons did worse than predicting no change, with a mean error of 1.2 eV on six junctions, whose values were derived from valence offsets and gaps, or from tunnelling fits that their authors call underestimates (Kim et al., 2017 and 2019; Cho et al., 2021). Alloys and the gaps are unchecked.", "properties": {"barrier for holes": {"bar": "missed, with too few cases, an error in a change of 0.43 eV, against a bar of 0.35 and 0.73 for predicting no change, and an error in a value of 0.58 eV, against a bar of 0.17", "least_change_taken_as_resolved": "0.75 eV"}}, "failed": {"barrier for electrons": "an error in a change of 0.83 eV, against a bar of 0.13 and 0.27 for predicting no change"}}, "warnings": "An alloy is one small ordered cell, the interfaces are undoped, and the atoms don't vibrate. Whether a layer could be grown, or would relax its strain, separate or take another structure, is untested. Each bulk layer keeps a centre of inversion, so a ferroelectric is calculated unpolarised. The superlattice's free planes can polarise. In five junctions with a titanate, barring their moves in the plane changed the r²SCAN line-up by up to 0.05 eV. Relaxed in the DFT code's r²SCAN, eleven alloys' lattice constants lay from 0.1% below to 0.8% above the interpolated ones, so an alloy's strains can be out by that much. Two B cations in equal amounts are in rock-salt order, whose gap may be far from a random alloy's. The layers share an AO plane at one interface and a BO₂ plane at the other, and the barriers are the mean of the two. Those planes leave no charge even where the cations' valences differ, so any electron gas is left out.", "definitions": "The barrier for electrons is the second layer's conduction edge less the first's, and that for holes is the first's valence edge less the second's. Of the four methods, the last is the result, and the only one that the check against measurements speaks of. The substrate only sets the lattice in the plane. Strain is positive under tension, against a lattice that in an alloy is interpolated linearly between calculated ones.", "barriers_from_the_first_layer_into_the_second_eV": {"r²SCAN": {"electrons": -1.496, "holes": 0.267}, "HSE06": {"electrons": -1.586, "holes": 0.59}, "dielectric-dependent hybrid": {"electrons": -1.69, "holes": 0.122}, "that hybrid with spin–orbit coupling": {"electrons": -1.67, "holes": 0.07}}, "calculated_alignment": "between straddling and staggered, as one barrier is under 0.1 eV", "layers": [{"material": "Ca₀.₅Pb₀.₅Zr₀.₂₅Ge₀.₇₅O₃", "is_an_ordered_model_of_an_alloy": true, "strains_along_the_cell_vectors_in_the_plane_percent": [0.0, 0.0], "principal_strains_in_the_plane_percent": [0.0, 0.0], "strain_along_the_growth_percent": 0.71, "mean_bonds_A": {"Zr–O": 2.063, "Ge–O": 1.915}, "mean_B_O_B_angles_degrees": {"in the plane": 164.5, "across the plane": 164.1}, "electronic_permittivity_r2scan": 4.89, "share_of_exact_exchange": 0.204, "orbitals_of_the_edges_r2scan": {"valence": {"O 2s": 0.005, "O 2p": 0.669, "Ge 4p": 0.012, "Pb 6s": 0.309}, "conduction": {"O 2s": 0.141, "O 2p": 0.262, "Zr 5s": 0.022, "Zr 4d": 0.018, "Ge 4s": 0.528, "Pb 6s": 0.01, "Pb 6p": 0.01}}, "gap_eV": {"r²SCAN": 2.561, "HSE06": 3.327, "dielectric-dependent hybrid": 3.658, "that hybrid with spin–orbit coupling": 3.628}, "structure_before_relaxing_A": {"symbols": ["O", "O", "O", "O", "O", "O", "O", "O", "O", "O", "O", "O", "Zr", "Ge", "Ge", "Ge", "Ca", "Pb", "Ca", "Pb"], "cell": [[5.453, 0.0, 0.0], [0.0, 5.453, 0.0], [0.0, 0.0, 7.711]], "positions": [[1.226925, 1.499575, -0.192793], [3.953425, 1.226925, 0.192793], [1.499575, 4.226075, -0.192793], [4.226075, 3.953425, 0.192793], [0.272625, 0.0, 1.92775], [2.453875, 2.7265, 1.92775], [1.226925, 1.499575, 4.048293], [3.953425, 1.226925, 3.662707], [1.499575, 4.226075, 4.048293], [4.226075, 3.953425, 3.662707], [-0.272625, 0.0, 5.78325], [2.999125, 2.7265, 5.78325], [0.0, 0.0, 0.0], [2.7265, 2.7265, 0.0], [0.0, 0.0, 3.8555], [2.7265, 2.7265, 3.8555], [2.7265, 0.0, 1.92775], [0.0, 2.7265, 1.92775], [2.7265, 0.0, 5.78325], [0.0, 2.7265, 5.78325]]}, "structure_after_relaxing_A": {"symbols": ["O", "O", "O", "O", "O", "O", "O", "O", "O", "O", "O", "O", "Zr", "Ge", "Ge", "Ge", "Ca", "Pb", "Ca", "Pb"], "cell": [[5.453, 0.0, 0.0], [0.0, 5.453, 0.0], [0.01428, 0.058746, 7.765395]], "positions": [[1.293026, 1.654549, 7.878202], [3.810173, 1.232231, 0.243151], [1.657107, 4.279515, 7.522244], [4.174254, 3.857197, -0.112807], [0.127132, -0.162511, 2.061541], [2.659178, 3.058563, 2.003939], [1.359759, 1.407899, 3.747984], [3.997782, 1.295433, 3.63293], [1.469498, 4.216313, 4.132465], [4.107522, 4.103847, 4.01741], [5.340148, 0.221257, 5.703853], [2.808102, 2.453183, 5.761455], [0.0, 0.0, 0.0], [2.7265, 2.7265, 0.0], [0.00714, 0.029373, 3.882697], [2.73364, 2.755873, 3.882697], [2.66275, 0.002773, 2.071876], [-0.035336, 2.705462, 2.017692], [2.804531, 0.055973, 5.693518], [0.049617, 2.806284, 5.747703]]}}, {"material": "AgNbO₃", "is_an_ordered_model_of_an_alloy": false, "strains_along_the_cell_vectors_in_the_plane_percent": [-1.84, -1.84], "principal_strains_in_the_plane_percent": [-1.84, -1.84], "strain_along_the_growth_percent": 1.36, "mean_bonds_A": {"Nb–O": 1.985}, "mean_B_O_B_angles_degrees": {"in the plane": 155.0, "across the plane": 166.5}, "electronic_permittivity_r2scan": 7.35, "share_of_exact_exchange": 0.136, "orbitals_of_the_edges_r2scan": {"valence": {"O 2p": 0.415, "Ag 4d": 0.584}, "conduction": {"Nb 4d": 0.998}}, "gap_eV": {"r²SCAN": 1.331, "HSE06": 2.33, "dielectric-dependent hybrid": 2.089, "that hybrid with spin–orbit coupling": 2.027}, "structure_before_relaxing_A": {"symbols": ["O", "O", "O", "O", "O", "O", "O", "O", "O", "O", "O", "O", "Nb", "Nb", "Nb", "Nb", "Ag", "Ag", "Ag", "Ag"], "cell": [[5.453, 0.0, 0.0], [0.0, 5.453, 0.0], [0.0, 0.0, 7.943842]], "positions": [[1.226925, 1.499575, -0.198595], [3.953425, 1.226925, 0.198595], [1.499575, 4.226075, -0.198595], [4.226075, 3.953425, 0.198595], [0.272652, 0.0, 1.985961], [2.453848, 2.7265, 1.985961], [1.226925, 1.499575, 4.170516], [3.953425, 1.226925, 3.773326], [1.499575, 4.226075, 4.170516], [4.226075, 3.953425, 3.773326], [-0.272652, 0.0, 5.957882], [2.999152, 2.7265, 5.957882], [0.0, 0.0, 0.0], [2.7265, 2.7265, 0.0], [0.0, 0.0, 3.971921], [2.7265, 2.7265, 3.971921], [2.7265, 0.0, 1.985961], [0.0, 2.7265, 1.985961], [2.7265, 0.0, 5.957882], [0.0, 2.7265, 5.957882]]}, "structure_after_relaxing_A": {"symbols": ["O", "O", "O", "O", "O", "O", "O", "O", "O", "O", "O", "O", "Nb", "Nb", "Nb", "Nb", "Ag", "Ag", "Ag", "Ag"], "cell": [[5.453, 0.0, 0.0], [0.0, 5.453, 0.0], [0.0, 0.0, 7.962779]], "positions": [[1.085122, 1.639372, 7.792983], [3.811622, 1.087128, 0.169796], [1.641378, 4.365872, 7.792983], [4.367878, 3.813628, 0.169796], [0.22844, 0.057398, 1.990695], [2.49806, 2.783898, 1.990695], [1.085122, 1.639372, 4.151186], [3.811622, 1.087128, 3.811593], [1.641378, 4.365872, 4.151186], [4.367878, 3.813628, 3.811593], [5.22456, -0.057398, 5.972084], [2.95494, 2.669102, 5.972084], [-0.0, -0.0, -0.0], [2.7265, 2.7265, -0.0], [-0.0, -0.0, 3.981389], [2.7265, 2.7265, 3.981389], [2.721622, -0.051991, 1.990695], [0.004878, 2.674509, 1.990695], [2.731378, 0.051991, 5.972084], [-0.004878, 2.778491, 5.972084]]}}], "superlattice": {"thicknesses_A": {"AgNbO₃": 21.9, "Ca₀.₅Pb₀.₅Zr₀.₂₅Ge₀.₇₅O₃": 25.2}, "atoms_held": [1, 3, 6, 8, 11, 14, 17, 20, 23, 26, 29, 31, 34, 36, 39, 42, 45, 48, 51, 53, 56, 59, 63, 66, 70, 73, 76, 79, 82, 85, 89, 92, 95, 98, 102, 105, 108, 111, 115, 118], "structure_before_relaxing_A": {"symbols": ["O", "O", "O", "O", "O", "O", "O", "O", "O", "O", "O", "O", "O", "O", "O", "O", "O", "O", "O", "O", "O", "O", "O", "O", "O", "O", "O", "O", "O", "O", "O", "O", "O", "Nb", "Nb", "Nb", "Nb", "Nb", "Nb", "Nb", "Nb", "Nb", "Nb", "Nb", "Ag", "Ag", "Ag", "Ag", "Ag", "Ag", "Ag", "Ag", "Ag", "Ag", "Ag", "O", "O", "O", "O", "O", "O", "O", "O", "O", "O", "O", "O", "O", "O", "O", "O", "O", "O", "O", "O", "O", "O", "O", "O", "O", "O", "O", "O", "O", "O", "O", "O", "O", "O", "O", "O", "O", "O", "O", "Zr", "Zr", "Zr", "Ge", "Ge", "Ge", "Ge", "Ge", "Ge", "Ge", "Ge", "Ge", "Ge", "Ca", "Ca", "Ca", "Pb", "Pb", "Pb", "Ca", "Ca", "Ca", "Ca", "Pb", "Pb", "Pb"], "cell": [[5.453, 0.0, 0.0], [0.0, 5.453, 0.0], [0.04641, 0.190924, 47.135176]], "positions": [[1.131532, 1.830296, 46.96538], [1.085122, 1.639372, 7.792983], [1.085122, 1.639372, 15.755762], [3.811622, 1.087128, 8.132575], [3.811622, 1.087128, 16.095354], [1.687788, 4.556796, 46.96538], [1.641378, 4.365872, 7.792983], [1.641378, 4.365872, 15.755762], [4.367878, 3.813628, 8.132575], [4.367878, 3.813628, 16.095354], [0.22844, 0.057398, 1.990695], [0.22844, 0.057398, 9.953474], [0.22844, 5.510398, 17.916253], [2.49806, 2.783898, 1.990695], [2.49806, 2.783898, 9.953474], [2.49806, 2.783898, 17.916253], [1.085122, 1.639372, 4.151186], [1.085122, 1.639372, 12.113965], [1.085122, 1.639372, 20.076744], [3.811622, 1.087128, 3.811593], [3.811622, 1.087128, 11.774372], [3.811622, 1.087128, 19.737151], [1.641378, 4.365872, 4.151186], [1.641378, 4.365872, 12.113965], [1.641378, 4.365872, 20.076744], [4.367878, 3.813628, 3.811593], [4.367878, 3.813628, 11.774372], [4.367878, 3.813628, 19.737151], [5.22456, 5.395602, 5.972084], [5.22456, 5.395602, 13.934863], [2.95494, 2.669102, 5.972084], [2.95494, 2.669102, 13.934863], [2.95494, 2.669102, 21.897642], [0.0, 0.0, 0.0], [5.453, 5.453, 7.962779], [5.453, 5.453, 15.925558], [2.7265, 2.7265, 7.962779], [2.7265, 2.7265, 15.925558], [5.453, 5.453, 3.981389], [5.453, 5.453, 11.944168], [5.453, 5.453, 19.906947], [2.7265, 2.7265, 3.981389], [2.7265, 2.7265, 11.944168], [2.7265, 2.7265, 19.906947], [2.721622, 5.401009, 1.990695], [2.721622, 5.401009, 9.953474], [2.721622, 5.401009, 17.916253], [0.004878, 2.674509, 1.990695], [5.457878, 2.674509, 9.953474], [5.457878, 2.674509, 17.916253], [2.731378, 0.051991, 5.972084], [2.731378, 5.504991, 13.934863], [5.448122, 2.778491, 5.972084], [5.448122, 2.778491, 13.934863], [5.448122, 2.778491, 21.897642], [1.282316, 1.61049, 23.951798], [1.296596, 1.669236, 31.717193], [1.310876, 1.727982, 39.482588], [3.813743, 1.246918, 24.082142], [3.828023, 1.305664, 31.847537], [3.842303, 1.36441, 39.612932], [3.810173, 1.232231, 0.243151], [1.646397, 4.235456, 23.59584], [1.660677, 4.294202, 31.361235], [1.674957, 4.352948, 39.12663], [4.177824, 3.871883, 23.726184], [4.192104, 3.93063, 31.491579], [4.206384, 3.989375, 39.256974], [4.220664, 4.048121, 47.022369], [0.130702, 5.305176, 25.900532], [0.144982, 5.363922, 33.665927], [0.159262, 5.422668, 41.431322], [2.662748, 3.073249, 25.84293], [2.677028, 3.131995, 33.608325], [2.691308, 3.190741, 41.37372], [1.363329, 1.422585, 27.586975], [1.377609, 1.481331, 35.35237], [1.391889, 1.540078, 43.117765], [4.001352, 1.31012, 27.471921], [4.015632, 1.368866, 35.237316], [4.029912, 1.427612, 43.002711], [1.473068, 4.231, 27.971456], [1.487348, 4.289746, 35.736851], [1.501628, 4.348492, 43.502246], [4.111092, 4.118534, 27.856401], [4.125372, 4.17728, 35.621796], [4.139652, 4.236026, 43.387191], [5.329438, 0.177198, 21.777449], [5.343718, 0.235944, 29.542844], [5.357998, 0.29469, 37.308239], [5.372278, 0.353436, 45.073634], [2.811672, 2.46787, 29.600446], [2.825952, 2.526616, 37.365841], [2.840232, 2.585362, 45.131236], [5.45657, 5.467687, 23.838991], [5.47085, 5.526432, 31.604386], [5.48513, 5.585179, 39.369781], [2.73007, 2.741187, 23.838991], [2.74435, 2.799932, 31.604386], [2.75863, 2.858679, 39.369781], [2.7265, 2.7265, 0.0], [5.46371, 5.49706, 27.721688], [5.47799, 5.555806, 35.487083], [5.49227, 5.614552, 43.252478], [2.73721, 2.77056, 27.721688], [2.75149, 2.829306, 35.487083], [2.76577, 2.888052, 43.252478], [2.66632, 5.47046, 25.910867], [2.6806, 5.529206, 33.676262], [2.69488, 5.587952, 41.441657], [5.421234, 2.720148, 25.856683], [5.435514, 2.778894, 33.622078], [5.449794, 2.83764, 41.387473], [2.793821, 5.464914, 21.767114], [2.808101, 5.52366, 29.532509], [2.822381, 5.582406, 37.297904], [2.836661, 0.188152, 45.063299], [0.053187, 2.820971, 29.586694], [0.067467, 2.879717, 37.352089], [0.081747, 2.938463, 45.117484]]}, "structure_after_relaxing_A": {"symbols": ["O", "O", "O", "O", "O", "O", "O", "O", "O", "O", "O", "O", "O", "O", "O", "O", "O", "O", "O", "O", "O", "O", "O", "O", "O", "O", "O", "O", "O", "O", "O", "O", "O", "Nb", "Nb", "Nb", "Nb", "Nb", "Nb", "Nb", "Nb", "Nb", "Nb", "Nb", "Ag", "Ag", "Ag", "Ag", "Ag", "Ag", "Ag", "Ag", "Ag", "Ag", "Ag", "O", "O", "O", "O", "O", "O", "O", "O", "O", "O", "O", "O", "O", "O", "O", "O", "O", "O", "O", "O", "O", "O", "O", "O", "O", "O", "O", "O", "O", "O", "O", "O", "O", "O", "O", "O", "O", "O", "O", "Zr", "Zr", "Zr", "Ge", "Ge", "Ge", "Ge", "Ge", "Ge", "Ge", "Ge", "Ge", "Ge", "Ca", "Ca", "Ca", "Pb", "Pb", "Pb", "Ca", "Ca", "Ca", "Ca", "Pb", "Pb", "Pb"], "cell": [[5.453, 0.0, 0.0], [0.0, 5.453, 0.0], [0.04641, 0.190924, 47.135176]], "positions": [[1.5727, 1.502501, 47.078748], [1.085122, 1.639372, 7.792983], [1.07409, 1.65957, 15.727094], [3.811622, 1.087128, 8.132575], [3.839358, 1.122262, 16.114615], [1.434141, 4.228415, 46.876186], [1.641378, 4.365872, 7.792983], [1.662177, 4.391946, 15.746015], [4.367878, 3.813628, 8.132575], [4.355888, 3.849729, 16.119212], [0.188922, -0.146074, 1.986601], [0.22844, 0.057398, 9.953474], [0.277605, 5.56724, 17.904244], [2.570956, 2.874414, 1.919307], [2.49806, 2.783898, 9.953474], [2.454515, 2.801713, 17.921916], [1.103869, 1.589575, 4.029385], [1.085122, 1.639372, 12.113965], [1.158578, 1.597535, 20.186278], [3.808098, 1.046865, 3.744047], [3.811622, 1.087128, 11.774372], [3.767796, 1.066478, 19.74893], [1.640803, 4.3344, 4.158414], [1.641378, 4.365872, 12.113965], [1.669777, 4.399366, 20.192702], [4.416252, 3.753615, 3.865778], [4.367878, 3.813628, 11.774372], [4.406332, 3.815371, 19.646939], [5.216631, 5.417673, 5.96588], [5.22456, 5.395602, 13.934863], [2.922119, 2.630221, 5.958052], [2.95494, 2.669102, 13.934863], [3.056219, 2.685089, 21.872051], [0.042168, 0.016323, 0.096332], [5.453, 5.453, 7.962779], [5.482567, 5.364655, 15.895036], [2.7265, 2.7265, 7.962779], [2.701218, 2.637181, 15.957449], [5.416278, 5.527989, 4.028569], [5.453, 5.453, 11.944168], [5.434533, 5.58128, 19.855334], [2.755861, 2.826712, 3.881012], [2.7265, 2.7265, 11.944168], [2.77812, 2.866777, 19.960968], [2.739776, 5.454288, 1.871146], [2.721622, 5.401009, 9.953474], [2.737205, 5.394285, 17.906575], [0.045282, 2.720478, 1.896113], [5.457878, 2.674509, 9.953474], [5.474579, 2.667421, 17.914214], [2.681815, 0.10161, 5.953987], [2.731378, 5.504991, 13.934863], [5.473008, 2.775365, 5.949914], [5.448122, 2.778491, 13.934863], [5.495895, 2.859313, 22.00197], [1.298742, 1.636442, 23.619549], [1.296596, 1.669236, 31.717193], [1.30696, 1.739909, 39.480235], [3.781266, 1.234504, 24.088295], [3.828023, 1.305664, 31.847537], [3.840736, 1.366403, 39.632114], [4.178384, 1.505557, 0.184119], [1.694255, 4.299133, 23.653386], [1.660677, 4.294202, 31.361235], [1.678429, 4.357798, 39.141434], [4.187333, 3.89985, 24.038541], [4.192104, 3.93063, 31.491579], [4.209569, 3.991878, 39.288639], [4.03325, 4.361485, 47.035835], [0.270589, 5.378498, 25.898717], [0.144982, 5.363922, 33.665927], [0.195763, 5.467763, 41.469935], [2.518898, 2.918133, 25.847372], [2.677028, 3.131995, 33.608325], [2.670769, 3.180707, 41.411366], [1.364106, 1.397214, 27.769327], [1.377609, 1.481331, 35.35237], [1.362725, 1.60389, 43.22755], [3.9932, 1.268061, 27.467122], [4.015632, 1.368866, 35.237316], [4.011002, 1.423015, 43.064597], [1.497954, 4.20431, 27.977945], [1.487348, 4.289746, 35.736851], [1.546595, 4.404563, 43.549479], [4.140577, 4.065224, 27.681183], [4.125372, 4.17728, 35.621796], [4.188158, 4.227376, 43.373417], [5.081435, -0.059486, 21.786999], [5.275282, 0.156903, 29.536752], [5.357998, 0.29469, 37.308239], [5.359505, 0.340307, 45.154733], [2.890007, 2.502343, 29.609077], [2.825952, 2.526616, 37.365841], [2.913207, 2.667428, 45.180302], [5.452795, 5.48384, 23.824145], [5.47085, 5.526432, 31.604386], [5.490882, 5.59105, 39.39017], [2.744373, 2.778862, 23.882789], [2.74435, 2.799932, 31.604386], [2.760165, 2.860304, 39.375967], [2.74803, 2.746566, 0.006025], [5.491705, 5.490055, 27.715715], [5.47799, 5.555806, 35.487083], [5.50178, 5.624766, 43.31297], [2.72746, 2.716683, 27.730948], [2.75149, 2.829306, 35.487083], [2.772146, 2.918341, 43.288732], [2.727676, 5.353452, 25.905205], [2.6806, 5.529206, 33.676262], [2.703411, 5.594352, 41.490884], [5.428849, 2.723895, 25.864316], [5.435514, 2.778894, 33.622078], [5.456514, 2.844763, 41.421334], [2.722183, 5.711116, 21.991939], [2.808232, 5.52121, 29.524426], [2.822381, 5.582406, 37.297904], [2.829438, 0.222351, 45.160258], [0.030603, 2.815413, 29.585153], [0.067467, 2.879717, 37.352089], [0.054515, 2.928375, 45.15961]]}}, "run_times": ["r²SCAN relaxation of a strained layer in the DFT code, 4 runs (20 atoms): 51 to 181 s each on 16 vCPUs (Intel Xeon).", "r²SCAN bands and permittivity of a strained layer in the DFT code, 2 runs (20 atoms): 120 to 292 s each on 16 vCPUs (Intel Xeon).", "r²SCAN, HSE06, dielectric-dependent hybrid and spin–orbit levels of a strained layer in the DFT code, 2 runs (20 atoms): 131 to 226 s each on 16 vCPUs (Intel Xeon).", "r²SCAN relaxation of the superlattice (120 atoms): 665 s on 16 vCPUs (Intel Xeon)."]}